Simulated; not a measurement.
{"formula": "YPd2", "space_group": "P6/mmm", "property": "electric field gradients and quadrupole couplings", "method": {"name": "r²SCAN", "program": "our DFT code", "known_error": "In our tests on 74 crystals, 83 quadrupole couplings of various elements lay typically 10% from the measured ones, and within 25% four times in five, though small ones can be far off."}, "notes": ["The gradients are for atoms at rest. Vzz is the tensor's principal value of largest size. A coupling is the size of eQVzz/h, for the isotope's tabulated quadrupole moment Q (Stone, IAEA, INDC(NDS)-0833, 2021).", "The gradient at Pd is what is left of large parts that cancel. In our repeats of gradients over 0.3 × 10²¹ V/m² that passed our other checks, our DFT code's and VASP's sizes differed by over a quarter at 3 of 36 sites of Pd and 12 of 55 of Pt."], "caution": "Some of these results are doubtful; see the notes after them.", "values": {"sites": {"Y": {"Vzz_1e21_V_per_m2": -0.93, "asymmetry": 0.0}, "Pd": {"Vzz_1e21_V_per_m2": 4.21, "asymmetry": 0.0, "Vzz_axis": "along c", "isotope": "105Pd", "quadrupole_coupling_size_MHz": 67.2, "highest_NQR_line_MHz": 20.1}}}, "structure": {"cell": {"a": 4.457, "c": 3.509}, "sites": [["Y", "1a", 0, 0, 0], ["Pd", "2d", "1/3", "2/3", 0.5]], "relaxed_in": "r²SCAN", "starting_structure": "a guess, made by putting other elements into a known structure and scaling its cell"}, "ground_state": {"method": "r²SCAN", "program": "our DFT code", "energy_above_hull_meV_per_atom": 170, "magnetic_order": "none"}, "notes_on_the_results": {"notes": ["By Löwdin's projections, Pd's d orbitals hold 9.39 electrons, and dxy + dx²−y² − (dxz + dyz)/2 − dz² is −0.08, with z along the axis of Vzz. These counts move charge from anions to cations, so they compare only between sites with like neighbours, and to about 0.03 electron. A positive imbalance makes Vzz more positive, but uneven p orbitals, which aren't counted, often outweigh it.", "At Y, a coarser mesh of k-points may change the gradient by up to a quarter, or by 0.04 × 10²¹ V/m² where it is small.", "The remaining notes are on the crystal's structure and ground state.", "The crystal's relaxation moved far from the starting structure.", "Another structure of this formula, one built by analogy with a form of YPt₂, in space group Fd-3m, lies 63 meV per atom below the crystal."]}, "run_times": {"this_property": ["Our DFT code, r²SCAN single point with electric field gradients (3 atoms, 20,000 k-points): 11 s on 16 vCPUs (AMD EPYC).", "Our DFT code, r²SCAN single point with electric field gradients (3 atoms, 7,452 k-points): 14 s on 4 vCPUs (AMD EPYC).", "Our DFT code, r²SCAN single point (3 atoms, 4,275 k-points): 16 s on 4 vCPUs (AMD EPYC).", "Together these used 4.9 vCPU-minutes."]}}